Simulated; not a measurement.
{"formula": "Pd2Au8In", "space_group": "C2/m", "property": "electric field gradients and quadrupole couplings", "method": {"name": "r²SCAN", "program": "our DFT code", "known_error": "These runs use's own PAW data, which differ from the ground state's."}, "notes": ["The gradients are for atoms at rest. Vzz is the tensor's principal value of largest size. A coupling is the size of eQVzz/h, for the isotope's tabulated quadrupole moment Q (Stone, IAEA, INDC(NDS)-0833, 2021). A site's number counts its element's sites in the structure's order.", "Spin–orbit coupling is left out, which can move the gradients at and beside Au and In. In our tests it moved some heavy elements' by next to nothing, and Bi's in Bi₂Se₃ by over half."], "caution": "Some of these results are doubtful; see the notes after them.", "structure": {"cell": {"a": 14.689, "b": 4.142, "c": 6.513, "beta": 106.4}, "sites": [["Pd", "4i", 0.273, 0, 0.3628], ["Au", "4i", 0.0952, 0, 0.4561], ["Au", "4i", 0.1829, 0, 0.9105], ["Au", "4i", 0.3602, 0, 0.8088], ["Au", "4i", 0.4526, 0, 0.2739], ["In", "2a", 0, 0, 0]], "relaxed_in": "r²SCAN", "starting_structure": "a calculated one from the Alexandria database"}, "values": {"sites": {"Pd": {"Vzz_1e21_V_per_m2": -0.67, "asymmetry": 0.32, "isotope": "105Pd", "quadrupole_coupling_size_MHz": 10.7, "highest_NQR_line_MHz": 3.14}, "Au1": {"Vzz_1e21_V_per_m2": 4.54, "asymmetry": 0.54, "Vzz_axis": "along its bonds to Au and In", "isotope": "197Au", "quadrupole_coupling_size_MHz": 60.0, "highest_NQR_line_MHz": 31.4}, "Au2": {"Vzz_1e21_V_per_m2": 5.53, "asymmetry": 0.02, "Vzz_axis": "along a (along its bonds to Au and In)", "isotope": "197Au", "quadrupole_coupling_size_MHz": 73.1, "highest_NQR_line_MHz": 36.6}, "Au3": {"Vzz_1e21_V_per_m2": -4.58, "asymmetry": 0.45, "Vzz_axis": "at 39° to its shortest bond (to Pd)", "isotope": "197Au", "quadrupole_coupling_size_MHz": 60.5, "highest_NQR_line_MHz": 31.2}, "Au4": {"Vzz_1e21_V_per_m2": -5.67, "asymmetry": 0.1, "Vzz_axis": "at 40° to its shortest bond (to Pd)", "isotope": "197Au", "quadrupole_coupling_size_MHz": 75.0, "highest_NQR_line_MHz": 37.6}, "In": {"Vzz_1e21_V_per_m2": 0.99, "asymmetry": 0.84, "isotope": "115In", "quadrupole_coupling_size_MHz": 18.5, "highest_NQR_line_MHz": 2.9}}}, "ground_state": {"method": "r²SCAN", "program": "our DFT code", "energy_above_hull_meV_per_atom": 59, "magnetic_order": "none"}, "notes_on_the_results": {"notes": ["At Au2, a coarser mesh of k-points changes the gradient by 5%.", "By Löwdin's projections in our DFT code, Au2's d orbitals hold 9.75 electrons, and dxy + dx²−y² − (dxz + dyz)/2 − dz² is +0.03, with z along the axis of Vzz; Au3's d orbitals hold 9.73 electrons, and dxy + dx²−y² − (dxz + dyz)/2 − dz² is −0.02, with z along the axis of Vzz; Au4's d orbitals hold 9.74 electrons, and dxy + dx²−y² − (dxz + dyz)/2 − dz² is −0.02, with z along the axis of Vzz. These counts move charge from anions to cations, so they compare only between sites with like neighbours, and to about 0.03 electron. A positive imbalance makes Vzz more positive, but uneven p orbitals, which aren't counted, often outweigh it.", "The gradient at Pd is what is left of large parts that cancel. In our repeats of gradients over 0.3 × 10²¹ V/m² that passed our other checks, our DFT code's and VASP's sizes differed by over a quarter at 3 of 36 sites of Pd.", "The gradient at Au1, Au2, Au3 and Au4 is less sure than the known error says. Those of linear gold(I) were 11 to 38% too small, and those of square-planar gold(III) up to 1.9 mm/s off, most of all where the measured one is near zero.", "At Pd and In, a coarser mesh of k-points may change the gradient by up to a quarter, or by 0.04 × 10²¹ V/m² where it is small.", "Where the asymmetry is near 1, Vzz's sign and axis say little."]}, "run_times": {"this_property": ["Our DFT code, r²SCAN single point with electric field gradients (11 atoms, 1,080 k-points): 28 s on 16 vCPUs (Intel Xeon).", "Our DFT code, r²SCAN single point with electric field gradients on a coarser k-mesh as a check (11 atoms, 450 k-points): 2.2 min on 4 vCPUs (Intel Xeon).", "Our DFT code, r²SCAN single point (11 atoms, 512 k-points): 22 s on 16 vCPUs (AMD EPYC).", "Together these used 22 vCPU-minutes."]}}